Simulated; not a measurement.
{"formula": "RbZnInAs2", "space_group": "C2/m", "property": "Bader charges", "method": {"name": "r²SCAN+rVV10, with Bader's analysis of the density", "program": "our DFT code", "known_error": "In our tests on over 100 crystals, our DFT code's and VASP's mean charges of an element differed by 0.01 e in the median, and by about 0.3 e at most, in perchlorates, where our DFT code's match a calculation with all the electrons."}, "notes": ["A Bader charge is not an oxidation state: in a salt it's usually smaller, and in an alloy it also counts how the atoms share the space.", "Our own script averages the atoms' charges, and gives any maximum of the density on a bond between two like atoms of a non-metal or metalloid to those atoms."], "caution": "The crystal's structure or ground state is in some doubt; see the notes after the results.", "values": {"mean_charges_e": {"Rb": 0.78, "Zn": 0.53, "In": 0.74, "As": -1.03}, "mean_basin_volumes_Å3": {"Rb": 29.9, "Zn": 15.8, "In": 23.6, "As": 35.5}}, "structure": {"cell": {"a": 13.654, "b": 4.273, "c": 9.896, "beta": 98.23}, "sites": [["Rb", "4i", 0.1593, 0, 0.1671], ["Zn", "4i", 0.1755, 0, 0.5756], ["In", "4i", 0.4542, 0, 0.3122], ["As", "4i", 0.1261, 0, 0.814], ["As", "4i", 0.3634, 0, 0.5578]], "relaxed_in": "r²SCAN+rVV10", "starting_structure": "a calculated one from the Alexandria database"}, "ground_state": {"method": "r²SCAN+rVV10", "program": "our DFT code", "energy_above_hull_meV_per_atom": 26, "magnetic_order": "none"}, "notes_on_the_results": {"notes": ["The remaining notes are on the crystal's structure and ground state.", "At its size, the gap in r²SCAN+rVV10 is typically 20 to 40% too narrow, by our tests, and can be under half the real one."]}, "run_times": {"this_property": ["Our DFT code, r²SCAN+rVV10 single point with Bader charges (10 atoms, 144 k-points): 11 s on 16 vCPUs (Intel Xeon)."]}}